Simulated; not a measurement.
{"molecule": "CH2=CMeCOOMe", "what": "The cross section and rate for the ionisation of methyl methacrylate by electrons, with its polarisability, in the gas", "formula": "C5H8O2", "smiles": "COC(=O)C(C)=C", "about": "Each species is calculated as one molecule in vacuum, in its lowest form found. Molecules are chosen to fill series, and some have never been made.", "series": ["The ions of esters, in the gas"], "method": {"structure": "The lowest form found of the neutral, a singlet, from starts that the learned potential OrbMol-v2 proposed. It was relaxed in ωB97X-D3(BJ), in PySCF.", "cross_section": "The binary-encounter-Bethe (BEB) model of Kim and Rudd (Phys. Rev. A 50, 3954), a formula with no fitted constant, on the binding and kinetic energies of Hartree–Fock orbitals from PySCF 2.15.1. Those are in def2-TZVP. The level with the largest share (99%) of the orbital that ωB97X-D3(BJ)'s ion lacks is moved to ωB97M-V's vertical ionisation energy, as is any that lies above that, and the others keep Hartree–Fock's energies, which are often too deep. The rates depend strongly on those levels, so they're rougher than the peak. It's the total over all the ions that a collision gives, but leaves out excitation followed by autoionisation. Orbitals of like energies are listed together.", "on_G₀W₀'s_levels": "The same sum, on ωB97X-D3(BJ)'s orbitals in that basis, with their binding energies from PySCF's G₀W₀ (density-fitted, by analytic continuation), and with no level moved. Each estimates a band of the photoelectron spectrum, without spin–orbit coupling, though beyond about 20 eV a real band often breaks up into satellites. Levels that DFT puts deeper than 40 eV only keep DFT's energies, and are marked so. A level's make-up is Löwdin's, in the free atoms' orbitals.", "dipole_and_polarisability": "ωB97M-V without its VV10 term, in PySCF, with all electrons in x2c-TZVPPall and diffuse functions. The polarisability is the electronic part alone, from the dipole in small static fields."}, "checks_against_measurements": ["On 13 measured peak cross sections of main-group molecules (etchants, CO2 and halides of Si, Ga, Ge and Sn), BEB on Hartree–Fock's levels is off by a mean of 1.54 Å² (20.6%), and it misses the limits that were set beforehand (20% in values, 50% in their differences, and 85% of those with the right sign). Its mean signed error is -9.8%, and its largest is 3.71 Å². Its differences between related molecules are 38% off, and 10 of the 11 that are clearly not zero have the right sign. On those 13, BEB on G₀W₀'s levels is off by 22.7%, and misses the limits too. On 7 more (alcohols, oxides of nitrogen and C2H2), which are too few to judge, the two are off by 12.5% and 20.6%, or 16.1% and 19.5% with a rough value for SiMe4.", "The rates, and the cross sections away from the peak, aren't checked.", "On 240 measured photoelectron bands up to 20 eV, of 50 small closed-shell molecules with no metal (matched in order), G₀W₀ is off by a mean of 0.24 eV (1.6%) and at most 1.0 eV, which passes the limit of 3% that was set beforehand. On 58 measured first bands of closed shells, many with heavy atoms, G₀W₀ is off by a mean of 0.15 eV (1.3%) and at most 0.5 eV, which passes the limit of 3% that was set beforehand. Radicals' aren't checked.", "On 16 measured polarisabilities (of hydrides, halides, three metallocenes and OsO4), ωB97M-V is off by a mean of 0.31 Å³ (3.6%), which passes the limit of 6% that was set beforehand, as do its trends. Its mean signed error is -2.2%, and its largest is 0.93 Å³. Its differences between related molecules are 11% off, and 23 of the 23 that are clearly not zero have the right sign."], "vertical_ionisation_energy_eV": {"ωB97M-V": 9.92, "PBE0-D3(BJ)": 9.79, "r²SCAN-D4": 9.56, "B2GP-PLYP-D3(BJ)": 9.98, "CCSD(T)": 10.18}, "Hartree–Fock_orbitals_[binding_eV,kinetic_eV,electrons]": [[10.3, 30.3, 2, "moved to the ionisation energy"], [12.2, 61.7, 2], [12.6, 57.3, 2], [14.3, 43.7, 4], [14.7, 35.1, 4], [15.7, 27.3, 2], [16.4, 37.3, 4], [18.3, 40.3, 2], [18.5, 58.4, 2], [18.7, 36.0, 2], [20.5, 50.1, 2], [22.8, 43.9, 2], [25.5, 38.7, 2], [26.5, 41.8, 2], [29.9, 41.0, 2], [36.9, 75.8, 2], [39.7, 67.3, 2], [306.9, 436.0, 10], [559.8, 794.4, 4]], "BEB_cross_section_Å²": {"10 eV": 0.0103, "12 eV": 0.295, "15 eV": 1.07, "20 eV": 3.6, "30 eV": 8.07, "50 eV": 12.3, "70 eV": 13.6, "100 eV": 13.6, "200 eV": 11.2, "500 eV": 6.79, "1000 eV": 4.17}, "its_peak": {"eV": 84, "Å²": 13.7}, "BEB_rate_coefficient_for_Maxwellian_electrons_m³_per_s": {"kT = 2 eV": {"value": 1.9e-16, "with_the_methods'_highest_and_lowest_ionisation_energies": [1.7e-16, 2.2e-16]}, "kT = 3 eV": {"value": 1.7e-15, "with_the_methods'_highest_and_lowest_ionisation_energies": [1.6e-15, 1.9e-15]}, "kT = 5 eV": {"value": 1.3e-14, "with_the_methods'_highest_and_lowest_ionisation_energies": [1.3e-14, 1.4e-14]}, "kT = 10 eV": {"value": 7.9e-14, "with_the_methods'_highest_and_lowest_ionisation_energies": [7.8e-14, 8.1e-14]}}, "on_G₀W₀'s_levels": {"G₀W₀_levels_[binding_eV,kinetic_eV,electrons,make-up]": [[10.2, 33.0, 2, "83% C 2p"], [10.6, 65.1, 2, "84% O 2p"], [11.4, 60.4, 2, "83% O 2p"], [13.0, 54.4, 2, "47% O 2p, 27% C 2p"], [13.2, 39.0, 2, "66% C 2p, 21% H 1s"], [13.8, 33.6, 2, "55% C 2p, 35% H 1s"], [13.9, 37.2, 2, "51% C 2p, 24% H 1s"], [14.9, 28.0, 2, "64% C 2p, 25% H 1s"], [15.0, 40.4, 2, "58% C 2p"], [15.4, 35.8, 2, "52% C 2p, 26% H 1s"], [16.4, 58.5, 2, "50% O 2p, 21% C 2p"], [16.6, 38.3, 2, "45% C 2p, 41% O 2p"], [17.0, 35.4, 2, "54% C 2p, 21% H 1s"], [18.5, 49.0, 2, "38% O 2p, 35% C 2p"], [20.3, 43.3, 2, "37% C 2p, 29% C 2s"], [22.5, 39.8, 2, "47% C 2s, 28% H 1s"], [23.7, 43.5, 2, "42% C 2s, 24% H 1s"], [25.7, 41.8, 2, "63% C 2s, 20% C 2p"], [31.3, 76.8, 2, "61% O 2s, 26% C 2p"], [33.8, 67.5, 2, "55% O 2s, 24% C 2s"], [280.8, 435.5, 10, "99% C 1s", "DFT's"], [523.3, 793.8, 4, "100% O 1s", "DFT's"]], "BEB_cross_section_Å²": {"12 eV": 0.364, "15 eV": 1.49, "20 eV": 4.66, "30 eV": 9.74, "50 eV": 14.3, "70 eV": 15.5, "100 eV": 15.4, "200 eV": 12.6, "500 eV": 7.55, "1000 eV": 4.62}, "its_peak": {"eV": 81, "Å²": 15.6}, "BEB_rate_coefficient_for_Maxwellian_electrons_m³_per_s": {"kT = 2 eV": 2.4e-16, "kT = 3 eV": 2.2e-15, "kT = 5 eV": 1.7e-14, "kT = 10 eV": 9.6e-14}, "agreement": "Its first level, at 10.19 eV, is 3% above ωB97M-V's vertical ionisation energy. Its peak is 14% above that on Hartree–Fock's levels, and its rate at kT = 3 eV is 29% above theirs."}, "in_ωB97M-V": {"dipole_moment_D": 1.76, "mean_polarisability_Å³": 10.6}, "atoms_in_ωB97X-D3(BJ)_Å": "C 0.000 0.000 0.000; O -1.421 0.026 0.168; C -2.064 0.971 -0.545; O -1.495 1.744 -1.281; C -3.551 0.972 -0.338; C -4.296 2.014 -1.128; C -4.133 0.101 0.494; H 0.444 0.958 0.307; H 0.364 -0.813 0.640; H 0.263 -0.192 -1.050; H -4.123 1.881 -2.207; H -5.375 1.958 -0.928; H -3.936 3.023 -0.875; H -3.549 -0.638 1.046; H -5.218 0.109 0.640", "run_times": ["ωB97X-D3(BJ) relaxations of a neutral species, with its vibrations, and its single points in four functionals and with spin–orbit coupling, and its ions at that structure, its Hartree–Fock orbitals and its dipole in small fields, in PySCF (15 atoms): 392 s on 8 vCPUs (AMD EPYC).", "ωB97X-D3(BJ) single points of a neutral and its cation, with the neutral's Hartree–Fock orbitals and G0W0 levels, in PySCF (15 atoms): 50 s on 4 vCPUs (AMD EPYC)."]}